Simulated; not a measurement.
{"formula": "MgSi2B12", "space_group": "Pnma", "property": "point defect", "of": {"defect": "Al on Si's site", "site": ["Si", "4c", 0.0817, 0.25, 0.8679]}, "method": {"name": "r²SCAN supercell at one k-point, searched from several starting structures in PBEsol, corrected for its size, and set against HSE06's band edges", "program": "VASP 6.6.1, with our DFT code for the band edges and the permittivity, and pydefect 0.10.1 for the correction", "known_error": "Twenty-four acceptors' levels were 0.26 eV from measured ones on average, and mostly too deep; formation energies were 0.5 eV off for Schottky and Frenkel pairs, nearly all in halides, and a like calculation of neutral oxygen vacancies was 0.8 eV off."}, "notes": ["Charges from +1 to −1 were calculated, in a supercell of 120 atoms whose images lie 10.4 Å apart. There, at one mean-value k-point, away from Γ, VASP relaxed nine defect structures with PBEsol, and then, with r²SCAN, the best at each charge that the defect held. A relaxation stops, often at its first step in the second functional, once it is predicted to gain under 4 meV more in the first or 8 meV in the second, and that gain is counted. One that runs out of steps may have up to 50 meV left. The size correction (after Kumagai and Oba) uses a static permittivity of 9.2 to 11.9 by axis. Of two sites it is on the one that is lowest at a charge of −1, by 0.18 eV in PBEsol. Its other charges were started only there, and on another site its levels may differ.", "The remaining notes are on the crystal's structure and ground state.", "The gap in r²SCAN is typically 20 to 30% too narrow, by our tests."], "caution": "Some of these results are doubtful; see the notes after them.", "structure": {"cell": {"a": 11.003, "b": 6.113, "c": 8.377}, "sites": [["Mg", "4c", 0.0709, 0.25, 0.1589], ["Si", "4c", 0.0817, 0.25, 0.8679], ["Si", "4c", 0.4155, 0.25, 0.1012], ["B", "4c", 0.1007, 0.25, 0.4454], ["B", "4c", 0.1534, 0.25, 0.6487], ["B", "4c", 0.3526, 0.25, 0.3454], ["B", "4c", 0.403, 0.25, 0.5569], ["B", "8d", 0.1693, 0.5148, 0.9668], ["B", "8d", 0.1728, 0.017, 0.5301], ["B", "8d", 0.2082, 0.5919, 0.1662], ["B", "8d", 0.213, 0.091, 0.3335]], "relaxed_in": "r²SCAN", "starting_structure": "a measured one from the Crystallography Open Database"}, "values": {"host_band_gap_eV": 2.64, "stable_charges": [0, -1], "transition_levels": [{"charges": "0/-1", "above_valence_band_eV": 1.26, "below_conduction_band_eV": 1.38}], "formation_energy_with_fermi_level_at_valence_band_top_eV": {"+1": 2.42, "0": 2.15, "-1": 3.41}, "formation_energy_with_fermi_level_in_mid_gap_eV": 2.09, "growth_for_these_energies": {"favours_the_defect": "most", "chemical_potentials_from_elements_at_0_K_eV": {"Al": 0.0, "Si": -0.06}, "in_equilibrium_with": ["elemental Al", "solid MgAlB₄ from the Materials Project", "solid MgAl₂B₂₈ from the Materials Project"]}, "unpaired_electrons": {"0": 1, "-1": 0}, "capture_of_a_carrier": {"charge_before": 0, "captures": "electron", "zero_phonon_line_eV": 1.38, "relaxation_energy_eV": 0.29, "mean_phonon_energy_meV": 75, "huang_rhys_factor": 3.8, "classical_barrier_to_nonradiative_capture_eV": 1.05, "emission_peak_if_radiative_eV": 1.1, "emission_width_at_300_K_eV": 0.37}}, "ground_state": {"method": "r²SCAN", "program": "our DFT code", "energy_above_hull_meV_per_atom": 0, "magnetic_order": "none"}, "notes_on_the_results": {"notes": ["Aligned by the mean electrostatic potential, HSE06's valence-band top lies 0.44 eV below r²SCAN's, and its conduction-band bottom 0.08 eV above r²SCAN's, whose gap is 2.11 eV with the supercell's settings. Unless it is said below, a deep level stays put while those edges move, so its depth changes by that edge's shift.", "No positive state was found to be stable in the gap (though the crossing (+1/0) lies only 0.27 eV inside the valence band).", "At a charge of −1, it has 4 B at 2.01 to 2.15 Å and 1 Mg at 2.44 Å, where Si had 4 B at 2.00 to 2.06 Å and 1 Mg at 2.44 Å. At a charge of 0, with one unpaired electron and 45% of the atoms' spin on two B, it has 4 B at 2.01 to 2.22 Å, where Si had 4 B at 2.00 to 2.06 Å.", "At a charge of 0 the defect can capture an electron from the conduction-band bottom, which frees 1.38 eV. The atoms then move, by 1.0 amu^½ Å in mass-weighted distance, and give 0.29 eV to phonons, so the emission peaks at 1.10 eV. Of that relaxation, 0.06 eV is the correction for the cell's size, mostly for the ions' polarisation beyond it. The motion and its forces are only those within the cell. By the forces that set off that motion, the phonons' mean energy is 75 meV, and so the Huang–Rhys factor is 3.8. That makes the band 0.35 eV wide at half its height in the cold, and 0.37 eV at 300 K. The two states' parabolas cross 1.0 eV up, which is the classical barrier to capture without light. Any error in HSE06's gap passes into these energies. Stiff modes rule the phonons' mean energy, so the Huang–Rhys factor is a lower bound. In our tests in GaN, this method's emission peaks were 0.15 to 0.9 eV too low.", "At a charge of +1, where it isn't stable, the last carriers may be the band's own, which only so small a cell holds near the defect. Only the nearest neighbours are listed, so longer bonds may be left out. HSE06 often makes so wide a gap too narrow, by a few tenths of an eV or, in the widest, by over 2 eV, so levels may lie further from one edge or both than is given, and one just inside the true gap may be missed. The edges' error also passes into the formation energies of charged states, and of those with a shallow or localised carrier."]}, "run_times": {"this_property": ["Our DFT code, r²SCAN single point (60 atoms, 16 k-points): 11 s on 4 vCPUs (AMD EPYC).", "Our DFT code, HSE06 single point with band energies (60 atoms, 16 k-points, bands at 4 k-points): 3.1 min on 32 vCPUs (AMD EPYC).", "Our DFT code, r²SCAN single point with band energies (60 atoms, 54 k-points, bands at 4 k-points): 25 s on 16 vCPUs (Intel Xeon).", "Our DFT code, r²SCAN DFPT Γ-point phonons, permittivity and Born charges with their ground state (60 atoms, 36 k-points, further k-points of its own for the field's response): 2.7 min on 16 vCPUs (Intel Xeon).", "pydefect, finite-size charge corrections, 11 runs: 2 to 4 s each on 4 vCPUs, summing to 26 s.", "Its runs, timed or not, include those on the perfect crystal, and any on an element, but not those behind its hull of competing phases."]}}